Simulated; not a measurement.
{"formula": "PrOsPO", "space_group": "P4/nmm", "property": "Bader charges", "method": {"name": "r²SCAN, with Bader's analysis of the density", "program": "our DFT code", "known_error": "In our tests on ten compounds of lanthanides with 4f in the core, our DFT code's charge on the lanthanide was 0.03 to 0.08 e higher than VASP's, and no other element's differed by more."}, "notes": ["A Bader charge is not an oxidation state: in a salt it's usually smaller, and in an alloy it also counts how the atoms share the space.", "Our own script averages the atoms' charges, and gives any maximum of the density on a bond between two like atoms of a non-metal or metalloid to those atoms.", "Electrons between the atoms, as in an electride, count as an atom's unless the density has a maximum there.", "The values leave out spin–orbit coupling.", "The remaining notes are on the crystal's structure and ground state.", "Pr is calculated as trivalent, with its 4f electrons held in the core, so their moment and levels are left out. Its PAW file is pslibrary's, regenerated with an added f projector that was set by agreement with VASP.", "The ground state's values with spin–orbit coupling are our DFT code's without it, plus the changes that VASP finds in r²SCAN, since our DFT code can't add it with our PAW files that hold 4f electrons in the core."], "structure": {"origin_choice": 2, "cell": {"a": 4.047, "c": 8.387}, "sites": [["Pr", "2c", 0.25, 0.25, 0.3562], ["Os", "2a", 0.75, 0.25, 0], ["P", "2c", 0.25, 0.25, 0.8595], ["O", "2b", 0.75, 0.25, 0.5]], "relaxed_in": "r²SCAN", "starting_structure": "a calculated one from the Materials Project"}, "values": {"mean_charges_e": {"Pr": 2.08, "Os": -0.25, "P": -0.44, "O": -1.39}, "mean_basin_volumes_Å3": {"Pr": 18.0, "Os": 18.7, "P": 18.6, "O": 13.4}}, "ground_state": {"method": "r²SCAN", "program": "our DFT code", "energy_above_hull_meV_per_atom": 0, "magnetic_order_without_4f_moments": "none"}, "run_times": {"this_property": ["Our DFT code, r²SCAN single point with Bader charges (8 atoms, 576 k-points): 30 s on 4 vCPUs (AMD EPYC)."]}}